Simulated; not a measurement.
{"formula": "Rb2GeS3", "space_group": "C2/m", "property": "point defect", "of": {"defect": "Al on Ge's site"}, "method": {"name": "r²SCAN+rVV10 supercell at one k-point, searched from several starting structures in PBEsol, corrected for its size, and set against HSE06's band edges", "program": "VASP 6.6.1, with our DFT code for the band edges and the permittivity, and pydefect 0.10.1 for the correction", "known_error": "Twenty-four acceptors' levels were 0.26 eV from measured ones on average, and mostly too deep; formation energies were 0.5 eV off for Schottky and Frenkel pairs, nearly all in halides, and a like calculation of neutral oxygen vacancies was 0.8 eV off."}, "notes": ["Charges from +1 to −1 were calculated, in a supercell of 48 atoms whose images lie 11.8 Å apart. There, at one mean-value k-point, away from Γ, VASP relaxed eleven defect structures with PBEsol, and then, with r²SCAN+rVV10, the best at each charge that the defect held. A relaxation stops, often at its first step in the second functional, once it is predicted to gain under 4 meV more in the first or 8 meV in the second, and that gain is counted. One that runs out of steps may have up to 50 meV left. The size correction (after Kumagai and Oba) uses a static permittivity of 6.2 to 7.6 by axis.", "This Al has no valence electron left to give once the defect's charge is −1, so at +1 the further holes are on the host's atoms. Only the nearest neighbours are listed, so longer bonds may be left out. HSE06 often makes so wide a gap too narrow, by a few tenths of an eV or, in the widest, by over 2 eV, so levels may lie further from one edge or both than is given, and one just inside the true gap may be missed. The edges' error also passes into the formation energies of charged states, and of those with a shallow or localised carrier.", "The remaining notes are on the crystal's structure and ground state.", "The gap in r²SCAN+rVV10 is typically 20 to 30% too narrow, by our tests."], "caution": "Some of these results are doubtful; see the notes after them.", "structure": {"cell": {"a": 13.328, "b": 6.864, "c": 9.581, "beta": 124.89}, "sites": [["Rb", "4i", 0.082, 0, 0.3626], ["Rb", "4i", 0.3059, 0, 0.1844], ["Ge", "4i", 0.3804, 0, 0.8144], ["S", "4g", 0, 0.2552, 0], ["S", "4i", 0.2035, 0, 0.7739], ["S", "4i", 0.3873, 0, 0.5949]], "relaxed_in": "r²SCAN+rVV10", "starting_structure": "a measured one from the Crystallography Open Database"}, "values": {"host_band_gap_eV": 3.39, "stable_charges": [1, 0, -1], "transition_levels": [{"charges": "+1/0", "above_valence_band_eV": 0.72, "below_conduction_band_eV": 2.67}, {"charges": "0/-1", "above_valence_band_eV": 0.98, "below_conduction_band_eV": 2.41}], "formation_energy_with_fermi_level_at_valence_band_top_eV": {"+1": 0.39, "0": 1.11, "-1": 2.09}, "formation_energy_with_fermi_level_in_mid_gap_eV": 0.4, "growth_for_these_energies": {"favours_the_defect": "most", "chemical_potentials_from_elements_at_0_K_eV": {"Al": -3.64, "Ge": -1.87}, "in_equilibrium_with": ["solid Rb₂S₃ from the Materials Project", "solid RbAlS₂ from Alexandria", "solid Rb₄GeS₄ (structure by analogy)"]}, "unpaired_electrons": {"+1": 0, "0": 1, "-1": 0}, "capture_of_a_carrier": {"charge_before": 0, "captures": "electron", "zero_phonon_line_eV": 2.41, "relaxation_energy_eV": 0.77, "mean_phonon_energy_meV": 29, "huang_rhys_factor": 26.9, "classical_barrier_to_nonradiative_capture_eV": 0.87, "emission_peak_if_radiative_eV": 1.64, "emission_width_at_300_K_eV": 0.49}}, "ground_state": {"method": "r²SCAN+rVV10", "program": "our DFT code", "energy_above_hull_meV_per_atom": 0, "magnetic_order": "none"}, "notes_on_the_results": {"notes": ["Aligned by the mean electrostatic potential, HSE06's valence-band top lies 0.43 eV below r²SCAN+rVV10's, and its conduction-band bottom 0.33 eV above r²SCAN+rVV10's, whose gap is 2.64 eV with the supercell's settings. Unless it is said below, a deep level stays put while those edges move, so its depth changes by that edge's shift.", "At a charge of −1, it has 4 S at 2.19 to 2.34 Å, where Ge had 4 S at 2.16 to 2.30 Å. At a charge of 0, with one unpaired electron and 91% of the atoms' spin on two S, it has 4 S at 2.20 to 2.26 Å, where Ge had 4 S at 2.16 to 2.30 Å. At a charge of +1, it has 4 S at 2.18 to 2.22 Å, where Ge had 4 S at 2.16 to 2.30 Å, and lies 0.5 Å off the site, and 2 S atoms have moved 0.8 to 0.9 Å off their sites, and two S have formed a bond of 2.17 Å.", "At a charge of 0 the defect can capture an electron from the conduction-band bottom, which frees 2.41 eV. The atoms then move, by 4.3 amu^½ Å in mass-weighted distance, and give 0.77 eV to phonons, so the emission peaks at 1.64 eV. Of that relaxation, 0.25 eV is the correction for the cell's size, mostly for the ions' polarisation beyond it. The motion and its forces are only those within the cell. By the forces that set off that motion, the phonons' mean energy is 29 meV, and so the Huang–Rhys factor is 27. That makes the band 0.35 eV wide at half its height in the cold, and 0.49 eV at 300 K. The two states' parabolas cross 0.87 eV up, which is the classical barrier to capture without light. Any error in HSE06's gap passes into these energies. Stiff modes rule the phonons' mean energy, so the Huang–Rhys factor is a lower bound. The electron is taken from its band's edge, though by this method it first traps itself in this crystal, by 0.36 eV, which would lower the zero-phonon line by as much. In our tests in GaN, this method's emission peaks were 0.15 to 0.9 eV too low.", "With the Fermi level less than 1.30 eV below the conduction-band bottom its energy is below zero, so it would form until it had pushed the Fermi level back.", "The remaining notes are on the crystal's structure and ground state.", "Learned potentials relaxed some other structures of this formula and put them higher, and DFT didn't calculate them, so one may still be lower."]}, "run_times": {"this_property": ["Our DFT code, r²SCAN single point, 2 runs (12 atoms): 7 s (30 k-points) and 13 s (108 k-points) on 4 vCPUs (AMD EPYC).", "Our DFT code, r²SCAN single point with band energies (12 atoms, 30 k-points, bands at 69 k-points): 7 s on 16 vCPUs (AMD EPYC).", "Our DFT code, r²SCAN single point with band energies (12 atoms, 30 k-points, bands at 11 k-points): 9 s on 4 vCPUs (AMD EPYC).", "Our DFT code, HSE06 single point with band energies (12 atoms, 30 k-points, bands at 2 k-points): 1.7 min on 16 vCPUs (Intel Xeon).", "Our DFT code, r²SCAN single point with band energies (12 atoms, 60 k-points, bands at 4 k-points): 12 s on 4 vCPUs (Intel Xeon).", "Our DFT code, r²SCAN DFPT Γ-point phonons, permittivity and Born charges with their ground state (12 atoms, 45 k-points, further k-points of its own for the field's response): 37 s on 16 vCPUs (Intel Xeon).", "pydefect, finite-size charge corrections, 12 runs: 2 to 3 s each on 4 vCPUs, summing to 25 s.", "Its runs, timed or not, include those on the perfect crystal, and any on an element, but not those behind its hull of competing phases."]}}